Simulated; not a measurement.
{"formula": "Rb2Mg5As4", "space_group": "Cmcm", "property": "point defect", "of": {"defect": "V on Mg's site", "site": ["Mg", "8f", 0, 0.3588, 0.6093]}, "method": {"name": "DD-RSH-CAM supercell at one k-point, with the atoms held where r²SCAN+rVV10 left them after a search in PBEsol, and corrected for its size", "program": "Our DFT code for the hybrid's energies, with VASP 6.6.1 for the search and the defect's orbitals, our DFT code for the band gap and the permittivities, and pydefect 0.10.1 for the correction", "known_error": "Only four levels of V to Ni in semiconductors were checked, which were 0.5 eV from measured ones on average and up to 1.2. Those checks against measurement, and any on this hybrid's levels in the notes, took its energies from VASP, and weren't repeated with our DFT code's, which are used here."}, "notes": ["Charges from +3 to −3 were calculated, in a supercell of 66 atoms whose images lie 12.2 Å apart. There, at one mean-value k-point, away from Γ, VASP relaxed 41 defect structures with PBEsol, and then, with r²SCAN+rVV10, the best at each charge that the defect held. A relaxation stops, often at its first step in the second functional, once it is predicted to gain under 4 meV more in the first or 8 meV in the second, and that gain is counted. One that runs out of steps may have up to 50 meV left. The size correction (after Kumagai and Oba) uses a static permittivity of 11.1 to 12.8 by axis. Of three sites it is on the one that is lowest at a charge of +3, by 0.09 and 0.42 eV in PBEsol. Its other charges were started only there, and on another site its levels may differ.", "Where V has a partly filled d or f shell, its levels are less sure, since its structures and spins come from semilocal functionals, and a hybrid too can misplace such a shell.", "Only the nearest neighbours are listed, so longer bonds may be left out.", "The remaining notes are on the crystal's structure and ground state.", "The gap in r²SCAN+rVV10 is typically 20 to 30% too narrow, by our tests."], "structure": {"cell": {"a": 12.218, "b": 7.332, "c": 12.309}, "sites": [["Rb", "8e", 0.2123, 0, 0], ["Mg", "4c", 0, 0.0061, 0.25], ["Mg", "8f", 0, 0.3588, 0.6093], ["Mg", "8g", 0.1441, 0.3741, 0.25], ["As", "8f", 0, 0.2726, 0.0964], ["As", "8g", 0.1567, 0.7452, 0.25]], "relaxed_in": "r²SCAN+rVV10", "starting_structure": "a guess, made by putting other elements into another crystal's structure, and relaxing or resizing it with learned potentials"}, "values": {"host_band_gap_eV": 2.42, "stable_charges": [1, 0], "transition_levels": [{"charges": "+1/0", "above_valence_band_eV": 0.68, "below_conduction_band_eV": 1.73}]}, "ground_state": {"method": "r²SCAN+rVV10", "program": "our DFT code", "energy_above_hull_meV_per_atom": 0, "magnetic_order": "none"}, "notes_on_the_results": {"notes": ["VASP then ran DD-RSH-CAM on six of the defect's structures and on the perfect cell, with the atoms held. Those are the states that were stable in r²SCAN or might become so, with any other spin that lay lowest in PBEsol but that neither of the two could hold, and the hybrid hasn't tested any other charge. The valence-band top is the perfect cell's highest level, moved by r²SCAN's step from its k-point to the true top, and the gap of 2.4 eV is DD-RSH-CAM's by our DFT code. DD-RSH-CAM's share of exact exchange falls from 100% at short range to 14% at long range, which is the inverse of the crystal's electronic permittivity, and is half way between at 0.4 Å. Our DFT code then ran each of VASP's DD-RSH-CAM supercells again, with its own PAW files, starting from VASP's spins, and sought no other spin. The hybrid's energies and forces, the potentials for its size corrections and the perfect cell's levels are all our DFT code's. VASP's runs give only the shapes and heights of the defect's orbitals, which decide whether a state counts, and the atoms' shares of the spin.", "As the Fermi level rises through the gap, the defect's charge goes from +1 to 0. (+1/0) lies 0.68 eV above the valence-band top and 1.73 eV below the conduction-band bottom. No negative state was found to be stable in the gap (though the crossing (0/−1) lies only 0.12 eV inside the conduction band).", "Counting from the valence-band top, the study from r²SCAN+rVV10's energies, in HSE06's gap of 2.1 eV, has (+2/+1) at 0.31 eV; (+1/0) at 0.76 eV; (0/−1) at 1.98 eV. That puts (+2/+1) 1.79 eV, (+1/0) 1.34 eV and (0/−1) 0.13 eV below HSE06's conduction-band bottom.", "At a charge of +1, with two unpaired electrons and 93% of the atoms' spin on one V, it has 4 As at 2.56 to 2.59 Å and 2 Mg at 3.11 Å, where Mg had 4 As at 2.61 to 2.71 Å and 2 Mg at 3.15 Å. At a charge of 0, with three unpaired electrons and 97% of the atoms' spin on one V, it has 4 As at 2.63 to 2.67 Å and 2 Mg at 3.06 Å, where Mg had 4 As at 2.61 to 2.71 Å and 2 Mg at 3.15 Å.", "In DD-RSH-CAM some of the charge is in a band at a charge of −3, so that state is left out."]}, "run_times": {"this_property": ["Our DFT code, r²SCAN DFPT permittivity and Born charges with their ground state (22 atoms, 32 k-points, further k-points of its own for the field's response): 2.7 min on 16 vCPUs (Intel Xeon).", "Our DFT code, RPA@r²SCAN dielectric matrix at one q-point with its ground state (22 atoms, 3 k-points, 2,300 empty bands, 100 eV screening cutoff): 7.8 min on 16 vCPUs (Intel Xeon).", "Our DFT code, DD-RSH-CAM single point (22 atoms, 24 k-points): 2.8 min on 32 vCPUs (Intel Xeon).", "Our DFT code, DD-RSH-CAM's screened stand-in single point with band energies (22 atoms, 24 k-points, bands at 2 k-points): 3.4 min on 32 vCPUs (Intel Xeon).", "Our DFT code, r²SCAN single point (22 atoms, 16 k-points): 16 s on 4 vCPUs (Intel Xeon).", "Our DFT code, r²SCAN single point (22 atoms, 81 k-points): 9 s on 16 vCPUs (AMD EPYC).", "Our DFT code, r²SCAN single point with band energies, 2 runs (22 atoms, 16 k-points): 6 s (bands at 17 k-points) and 18 s (bands at 43 k-points) on 16 vCPUs.", "Our DFT code, r²SCAN single point with band energies, 2 runs (22 atoms): 28 s (16 k-points, bands at 8 k-points) and 37 s (32 k-points, bands at 4 k-points) on 4 vCPUs (Intel Xeon).", "Our DFT code, HSE06 single point with band energies (22 atoms, 24 k-points, bands at 1 k-point): 1.9 min on 32 vCPUs (Intel Xeon).", "Our DFT code, r²SCAN DFPT Γ-point phonons, permittivity and Born charges with their ground state (22 atoms, 32 k-points, further k-points of its own for the field's response): 2.5 min on 16 vCPUs (AMD EPYC).", "pydefect, finite-size charge corrections, 54 runs: 2 to 4 s each on 4 vCPUs, summing to 2.2 min.", "Our DFT code, DD-RSH-CAM single point of a supercell, 7 runs (66 atoms, 1 k-point): from 8.6 min to 65 min (spin-polarised) on 4 vCPUs (Intel Xeon), summing to 4.0 h.", "Its runs, timed or not, include those on the perfect crystal, and the semilocal search for the defect's structures."]}}